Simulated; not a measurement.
{"formula": "LaPd4Cu2Al", "space_group": "R-3m", "property": "optical response and colour of a metal", "method": {"name": "r²SCAN", "program": "dft", "known_error": "In our tests on 21 metals, its reflectance near 633 nm missed the measured one by 4 percentage points in the median, but by 19 to 28 in copper, TiN and AuAl₂, and in an earlier test by 38 in VN."}, "notes": ["The spectrum is that of independent particles, without local fields or spin–orbit coupling. The free electrons' damping isn't calculated, but taken as 0.1 eV. The transitions between bands are smeared by 0.1 eV, and their lifetimes, which would smooth peaks and dips, are left out.", "A reflectance is a flat surface's at normal incidence, and the colour is that of its mirror reflection in daylight. They and ε are means over polarisations. The film is free-standing and has that mean ε, and the sunlight is AM1.5G. The sphere is far smaller than the wavelength, and a value for a range is a mean over photon energy.", "r²SCAN puts the filled d bands of Cu too high, so any transitions from them begin too low, in a true metal by some tenths of an eV. r²SCAN misplaces the f levels of La, so the transitions from or to them are unreliable.", "The lowest plasmon is taken as the first energy at which ε₁ rises through zero with an ε₂ under 2, or under 5 if that zero is sharp."], "structure": {"cell": {"a": 4.276, "c": 25.184}, "sites": [["La", "3a", 0, 0, 0], ["Pd", "6c", 0, 0, 0.1325], ["Pd", "6c", 0, 0, 0.4025], ["Cu", "6c", 0, 0, 0.239], ["Al", "3b", 0, 0, 0.5]], "relaxed_in": "r²SCAN", "starting_structure": "a calculated one from the Alexandria database"}, "values": {"unscreened_plasma_energy_of_free_electrons_eV": 4.7, "polarisation_of_plasmon_and_onset": "none, as they are those of the mean ε", "lowest_plasmon_eV": null, "interband_onset_eV": null, "reflectance_percent": {"450 nm": 49, "550 nm": 55, "633 nm": 60, "650 nm": 62}, "permittivity_at_633_nm": {"ε1": -7.5, "ε2": 13}, "interband_ε2": {"0.5 eV": 73, "0.75 eV": 54, "1 eV": 42, "1.25 eV": 30, "1.5 eV": 23, "2 eV": 13, "3 eV": 11, "5 eV": 5.5}, "plasmonic_quality_−ε1/ε2_at_633_nm": 0.58, "colour_CIELAB": {"L*": 79, "a*": 2, "b*": 6, "C*": 6}, "sunlight_absorbed_by_an_opaque_piece_percent": 35, "daylight_through_a_10_nm_film_percent": 33, "width_of_hyperbolic_range_eV": 0.0, "absorption_of_a_small_sphere_in_water_um2_per_um3": {"400 to 700 nm": 21, "700 to 1350 nm": 4.6}, "mean_interband_ε2_from_800_to_2500_nm": 42}, "ground_state": {"method": "r²SCAN", "program": "dft", "energy_above_hull_meV_per_atom": 104, "magnetic_order": "none"}, "notes_on_the_results": {"notes": ["The free electrons' plasma energy is 4.70 eV (4.7 across c and 4.8 along c). The mean ε₁ first rises through zero at 8.18 eV, but with an ε₂ of 2.7 that is too damped to count as a plasmon. With such a loss a zero counts only if its width is under a fifth of its energy, and this one's width is 6.52 eV. The mean ε has no plasmon up to 24 eV.", "The mean ε₂ of the transitions between bands is already over 1 at 0.3 eV, the lowest energy that is looked at, so no onset is given.", "At 633 nm, by axis, ε is −9.6 + 14i across c and −3.4 + 10i along c. Depending on the polarisation, it reflects 65% across c and 51% along c, a contrast of 14 points.", "The absorption of a small sphere of it in water has no strong, clear peak between 0.5 and 5 eV, but rises to 84 μm² per μm³ by 5 eV. The sphere's plasmon needs ε₁ near −3.5 and a small ε₂.", "From 2.72 eV to 3.13 eV, ε₁ is negative for one polarisation and positive for another, and that is the widest of several such stretches. But to count as hyperbolic it has to be larger in size than ε₂ in both, and no such range is 0.05 eV wide. Within that stretch it comes nearest at 3.00 eV, where ε is −4.1 + 12i across c and 0.78 + 11i along c."]}, "run_times": {"this_property": ["r²SCAN single point with independent-particle optics (8 atoms, 500 k-points, 135 bands, k·p interpolation between the k-points): 90 s on 4 vCPUs (Intel Xeon)."]}}